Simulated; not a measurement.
{"material": "amorphous Ge₅₂Zr₂₅La₂₃ oxide", "family": "optical oxide films and glasses", "design": {"base": "Ge", "second": "La", "second_percent": 23, "third": "Zr", "third_percent": 25, "fourth": null, "fourth_percent": 0}, "nominal_atomic_percent": {"Ge": 18.02, "La": 7.97, "O": 65.34, "Zr": 8.67}, "method": "One cell of this glass, which learned potentials quenched from the melt and DFT then relaxed. One cell's values scatter about the glass's. Springs kept the hot anions from pairing. So fast a quench leaves more disorder than a real glass has, and the composition may really crystallise or unmix. VASP then calculated the cells in r²SCAN+rVV10 at one k-point, without spin. A cell counts as relaxed if no force is over 0.15 eV/Å. A learned potential proposes how the ions follow a strain or a field, and directions in which it slides are pinned. That can leave one cell's modulus a fifth too high. The moduli are Voigt's averages, an upper bound. Neighbours are counted within 1.32 times the cation's usual distance to its three nearest anions, and their means are over the cations. The mean bond length averages each kind of bond's median. The formation energy is from the elements' crystals and molecules, whose runs had their own cutoff and k-meshes, with no correction. The electrons' responses are plain r²SCAN's. The spectrum is of independent electrons on a finer mesh, with the empty bands raised by HSE06's shift. Tauc's line is fitted where α is 30,000 to 200,000 per cm, and no gap is given where it ends well below the cells' lowest transitions. The index is at 633 nm, from ε∞ in a finite field, with that spectrum's dispersion.", "check_against_measurements": {"summary": "Against measurements on dense films and bulk glasses of oxides and oxynitrides, this method's mean error, and its root-mean-square error in a change, were: density 1% low and 5% (45 cases); Young's modulus 18% low and 21% (29 cases); index 1% high and 3% (34 cases); dielectric constant κ 3% low and 37% (76 cases); Tauc gap 13% low and 23% (31 cases, and 1 with no value). Over amorphous materials of all sorts, they were 1% high and 2% for 50 bond lengths, and 1% high and 13% for 53 coordination numbers. No formation energy or thermal conductivity was compared.", "properties": {"density": {"bar": "met", "least_change_taken_as_resolved": "12%"}, "Young's modulus": {"bar": "missed, with an error in a change of 21% (23% among films), against a bar of 11% and 64% for predicting no change", "least_change_taken_as_resolved": "26%"}, "refractive index": {"bar": "missed, with an error in a change of 4.1% among films, against a bar of 3.5% and 19% for predicting no change", "least_change_taken_as_resolved": "7%"}, "dielectric constant κ": {"bar": "missed, with an error in a change of 37% (45% among films), against a bar of 15% and 90% for predicting no change", "least_change_taken_as_resolved": "57%"}, "Tauc gap": {"bar": "missed, with an error in a change of 23%, against a bar of 9% and 39% for predicting no change", "least_change_taken_as_resolved": "26%"}, "mean bond length": {"bar": "missed, with an error in a change of 2.7% among films, against a bar of 2% and 22% for predicting no change", "least_change_taken_as_resolved": "4%"}, "mean coordination number": {"bar": "missed, with an error in a change of 13% (15% among films), against a bar of 10% and 69% for predicting no change", "least_change_taken_as_resolved": "17%"}}}, "atoms_in_the_cell": {"Ge": 18, "La": 8, "O": 64, "Zr": 8}, "density_g_per_cm3": 5.263, "youngs_modulus_gpa": 97.542, "mean_coordination": 5.765, "mean_bond_length_angstrom": 2.106, "formation_energy_ev_per_atom": -2.687, "static_dielectric_constant": 15.056, "refractive_index": 1.95, "tauc_gap_ev": 4.979, "bulk_modulus_gpa": 83.219, "shear_modulus_gpa": 37.382, "electronic_dielectric_constant": 3.701, "hse06_gap_between_levels_at_gamma_ev": 4.857, "failures": [], "structure_from_the_learned_potential": {"cubic_cell_side_angstrom": 10.999, "positions_angstrom": {"Ge": [[6.952, 5.004, 7.199], [7.993, 4.928, 4.355], [2.937, 5.922, 5.615], [10.09, 4.82, 8.468], [0.665, 8.854, 0.657], [10.962, 4.187, 5.384], [1.141, 2.447, 2.96], [6.012, 0.306, 3.898], [9.603, 3.719, 1.977], [9.418, 0.244, 3.862], [3.233, 6.991, 0.61], [4.774, 8.531, 6.549], [5.735, 10.928, 9.905], [6.22, 5.522, 10.883], [5.587, 1.645, 6.908], [9.655, 10.187, 8.517], [10.765, 0.995, 6.055], [2.153, 5.364, 3.055]], "La": [[3.289, 10.496, 2.011], [7.769, 10.385, 1.251], [8.387, 8.45, 5.453], [1.992, 2.952, 7.975], [5.62, 7.523, 3.151], [2.476, 9.862, 8.873], [10.981, 1.307, 0.057], [8.012, 2.305, 9.208]], "O": [[1.594, 4.742, 4.863], [6.663, 4.682, 5.465], [2.999, 4.514, 9.644], [1.172, 10.304, 10.808], [1.904, 1.422, 1.698], [8.416, 9.091, 7.932], [4.223, 0.754, 4.008], [3.655, 9.855, 6.737], [8.053, 3.736, 3.07], [1.355, 1.461, 4.42], [6.365, 3.1, 7.514], [3.847, 1.681, 6.828], [6.383, 0.829, 5.581], [6.068, 5.152, 1.599], [3.612, 5.933, 3.949], [1.196, 9.23, 2.255], [9.47, 5.099, 5.286], [9.839, 0.44, 2.192], [8.46, 4.354, 7.939], [6.734, 9.502, 10.151], [6.123, 0.618, 8.307], [0.296, 5.116, 7.127], [9.21, 0.037, 9.993], [2.397, 9.658, 4.345], [9.554, 5.385, 1.551], [7.34, 8.153, 1.727], [5.2, 8.332, 8.262], [4.11, 10.618, 10.402], [0.973, 6.637, 3.048], [6.623, 1.441, 2.678], [7.541, 6.761, 7.069], [7.857, 10.398, 3.898], [10.733, 3.474, 3.637], [5.582, 9.981, 2.742], [2.038, 2.037, 10.065], [3.18, 4.787, 6.964], [1.865, 7.77, 10.832], [6.601, 1.124, 10.92], [10.23, 6.468, 8.98], [5.921, 8.772, 5.286], [10.472, 3.344, 9.304], [7.466, 6.645, 10.422], [0.248, 3.212, 1.365], [10.58, 10.382, 4.96], [2.409, 7.448, 8.324], [4.35, 6.821, 6.371], [4.613, 6.527, 10.527], [9.422, 1.592, 4.958], [0.097, 2.775, 6.438], [8.643, 2.698, 0.829], [7.798, 6.558, 3.753], [9.667, 0.614, 7.474], [6.634, 3.876, 10.42], [9.987, 8.444, 0.552], [5.856, 5.598, 8.486], [2.454, 3.637, 2.724], [1.785, 7.237, 5.748], [1.336, 0.541, 6.924], [9.822, 8.327, 3.432], [10.518, 7.962, 5.975], [4.532, 2.747, 0.922], [0.142, 9.219, 8.44], [2.718, 5.462, 1.269], [3.879, 8.101, 1.731]], "Zr": [[2.783, 3.32, 0.459], [0.76, 8.385, 4.202], [9.059, 7.243, 1.963], [6.512, 2.968, 1.39], [0.48, 7.308, 7.545], [2.824, 0.292, 5.383], [7.078, 7.814, 8.843], [3.839, 6.005, 8.511]]}}, "structure_relaxed_by_dft": {"cubic_cell_side_angstrom": 10.96, "positions_angstrom": {"Ge": [[6.912, 4.962, 7.194], [7.951, 4.894, 4.339], [2.953, 5.89, 5.604], [10.056, 4.816, 8.464], [0.631, 8.806, 0.655], [10.923, 4.19, 5.37], [1.139, 2.427, 2.956], [5.998, 0.304, 3.873], [9.583, 3.704, 1.954], [9.369, 0.275, 3.861], [3.162, 6.942, 0.589], [4.783, 8.513, 6.532], [5.727, 10.878, 9.86], [6.173, 5.471, 10.766], [5.565, 1.648, 6.884], [9.608, 10.148, 8.492], [10.724, 1.006, 6.047], [2.166, 5.318, 3.055]], "La": [[3.273, 10.453, 1.952], [7.773, 10.357, 1.236], [8.359, 8.382, 5.407], [1.981, 2.97, 7.952], [5.574, 7.501, 3.104], [2.446, 9.971, 8.79], [10.947, 1.297, 0.069], [8.011, 2.277, 9.163]], "O": [[1.608, 4.718, 4.856], [6.628, 4.615, 5.451], [2.97, 4.518, 9.63], [1.21, 10.248, 10.789], [1.888, 1.39, 1.694], [8.382, 9.059, 7.877], [4.209, 0.767, 3.983], [3.677, 9.85, 6.706], [8.026, 3.722, 3.034], [1.323, 1.454, 4.431], [6.311, 3.112, 7.528], [3.822, 1.677, 6.82], [6.379, 0.867, 5.55], [6.016, 5.123, 1.543], [3.639, 5.894, 3.94], [1.165, 9.201, 2.252], [9.438, 5.118, 5.252], [9.834, 0.473, 2.197], [8.445, 4.319, 7.901], [6.721, 9.449, 10.124], [6.118, 0.597, 8.26], [0.31, 5.111, 7.119], [9.175, 0.029, 9.981], [2.391, 9.621, 4.335], [9.55, 5.367, 1.512], [7.294, 8.143, 1.712], [5.209, 8.3, 8.241], [4.096, 10.58, 10.357], [1.0, 6.61, 3.036], [6.618, 1.433, 2.656], [7.48, 6.718, 7.033], [7.816, 10.362, 3.878], [10.696, 3.467, 3.618], [5.543, 9.942, 2.71], [2.042, 1.982, 10.004], [3.208, 4.767, 6.966], [1.714, 7.607, 10.818], [6.588, 1.107, 10.879], [10.155, 6.482, 8.946], [5.905, 8.757, 5.241], [10.456, 3.333, 9.294], [7.461, 6.607, 10.42], [0.292, 3.223, 1.346], [10.528, 10.362, 4.959], [2.423, 7.49, 8.317], [4.36, 6.797, 6.369], [4.569, 6.534, 10.482], [9.355, 1.616, 4.969], [0.084, 2.779, 6.432], [8.642, 2.665, 0.801], [7.74, 6.519, 3.714], [9.643, 0.648, 7.49], [6.622, 3.813, 10.353], [9.892, 8.462, 0.543], [5.855, 5.588, 8.545], [2.481, 3.583, 2.741], [1.792, 7.203, 5.742], [1.344, 0.543, 6.926], [9.778, 8.276, 3.412], [10.496, 7.969, 5.979], [4.514, 2.695, 0.9], [0.143, 9.205, 8.442], [2.732, 5.396, 1.275], [3.804, 8.067, 1.707]], "Zr": [[2.77, 3.297, 0.456], [0.761, 8.35, 4.186], [8.996, 7.204, 1.928], [6.49, 2.959, 1.365], [0.5, 7.302, 7.539], [2.821, 0.304, 5.353], [7.082, 7.775, 8.836], [3.822, 6.035, 8.488]]}}, "run_times": ["melt and quench on the learned potential PET-MAD-S 1.6 (with VASP's single points, to correct its pressure), 6 runs (98 to 101 atoms): 8,271 to 15,157 s each on 4 vCPUs (AMD EPYC).", "r²SCAN+rVV10 relaxation in VASP, 6 runs (98 to 101 atoms): 642 to 3,474 s each on 16 vCPUs (AMD EPYC, Intel Xeon).", "r²SCAN response to a field in VASP, 4 runs (98 to 101 atoms): 3,065 to 4,583 s each on 16 vCPUs (AMD EPYC, Intel Xeon).", "r²SCAN+rVV10 force constants in VASP, 4 runs (98 to 101 atoms): 1,588 to 3,359 s each on 16 vCPUs (AMD EPYC, Intel Xeon).", "r²SCAN+rVV10 elastic constants in VASP, 6 runs (98 to 101 atoms): 2,602 to 4,430 s each on 16 vCPUs (AMD EPYC, Intel Xeon).", "HSE06 levels in VASP, 4 runs (98 to 101 atoms): 509 to 661 s each on 16 vCPUs (AMD EPYC).", "r²SCAN optical spectrum in VASP, 4 runs (98 to 101 atoms): 817 to 1,579 s each on 16 vCPUs (AMD EPYC, Intel Xeon)."]}